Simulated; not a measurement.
{"formula": "Y6CuTe5", "space_group": "C2/m", "property": "Bader charges", "method": {"name": "r²SCAN+rVV10, with Bader's analysis of the density", "program": "our DFT code", "known_error": "In our tests on over 100 crystals, our DFT code's and VASP's mean charges of an element differed by 0.01 e in the median, and by about 0.3 e at most, in perchlorates, where our DFT code's match a calculation with all the electrons."}, "notes": ["A Bader charge is not an oxidation state: in a salt it's usually smaller, and in an alloy it also counts how the atoms share the space.", "Our own script averages the atoms' charges, and gives any maximum of the density on a bond between two like atoms of a non-metal or metalloid to those atoms.", "Electrons between the atoms, as in an electride, count as an atom's unless the density has a maximum there.", "The values leave out spin–orbit coupling."], "structure": {"cell": {"a": 7.5, "b": 12.925, "c": 7.464, "beta": 109.39}, "sites": [["Y", "4i", 0.2208, 0, 0.7642], ["Y", "8j", 0.2246, 0.1502, 0.2261], ["Cu", "2a", 0, 0, 0], ["Te", "2d", 0, 0.5, 0.5], ["Te", "4g", 0, 0.3357, 0], ["Te", "4h", 0, 0.1796, 0.5]], "relaxed_in": "r²SCAN+rVV10", "starting_structure": "a calculated one from the Alexandria database"}, "values": {"mean_charges_e": {"Y": 1.66, "Cu": -2.54, "Te": -1.48}, "mean_basin_volumes_Å3": {"Y": 17.2, "Cu": 33.9, "Te": 40.8}}, "ground_state": {"method": "r²SCAN+rVV10", "program": "our DFT code", "energy_above_hull_meV_per_atom": 0, "magnetic_order": "none"}, "run_times": {"this_property": ["Our DFT code, r²SCAN+rVV10 single point with Bader charges (12 atoms, 288 k-points): 22 s on 16 vCPUs (AMD EPYC)."]}}